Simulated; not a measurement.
{"formula": "C3H7ClFN", "space_group": "P2_1/c", "property": "refractive index and optical absorption", "method": {"name": "r²SCAN+rVV10 by independent particles, moved to HSE06's gap, without excitons, local fields, phonons or spin–orbit coupling", "program": "dft", "known_error": "In our tests on three crystals of molecules or rare-gas atoms the refractive index was 6 to 9% too high, partly because their relaxed cells are denser than the measured ones."}, "notes": ["The onsets rest on HSE06's gap, which is too narrow in such crystals, and leave out excitons, which lower a real edge and so take back much of that error, or reverse it. In our two tests, that gap lay 0.3 and 0.4 eV above the measured edge of absorption.", "Coordinates of k are in the reciprocal axes of the conventional cell.", "The remaining notes are on the crystal's structure and ground state.", "In a crystal of molecules, the gap in r²SCAN+rVV10 was typically 35 to 45% narrower than by G₀W₀ in our tests."], "values": {"refractive_index_at_long_wavelengths": 1.62, "electronic_permittivity": 2.63, "refractive_index_at_589_nm": 1.64, "refractive_index_at_589_nm_by_polarisation": {"along b": 1.62, "nearly perpendicular to the bc plane": 1.63, "at 5° from c": 1.66}, "birefringence_at_long_wavelengths": 0.04, "birefringence_at_589_nm": 0.042, "abbe_number": 59, "onset_of_direct_absorption_at_1_per_μm_eV": 6.97, "onset_above_band_gap_eV": 0.03, "onset_of_direct_absorption_at_10_per_μm_eV": 7.2, "direct_absorption_at_589_nm_per_μm": 0, "efficiency_of_an_ideal_solar_cell_0.5_μm_thick_by_direct_absorption_percent": 0.0}, "structure": {"cell": {"a": 6.721, "b": 7.573, "c": 10.569, "beta": 121.37}, "sites": [["C", "4e", 0.0067, 0.1457, 0.1539], ["C", "4e", 0.0965, 0.701, 0.9552], ["C", "4e", 0.2389, 0.5685, 0.4164], ["H", "4e", 0.0646, 0.7064, 0.0459], ["H", "4e", 0.0638, 0.5694, 0.9079], ["H", "4e", 0.1447, 0.0665, 0.1576], ["H", "4e", 0.2726, 0.4551, 0.4885], ["H", "4e", 0.3004, 0.5453, 0.3404], ["H", "4e", 0.4265, 0.6898, 0.9679], ["H", "4e", 0.4402, 0.7151, 0.6206], ["N", "4e", 0.3398, 0.7347, 0.5066], ["Cl", "4e", 0.456, 0.3898, 0.1723], ["F", "4e", 0.09, 0.2019, 0.2993]], "relaxed_in": "r²SCAN+rVV10", "starting_structure": "a measured one from the Crystallography Open Database"}, "ground_state": {"method": "r²SCAN+rVV10", "program": "dft", "energy_above_hull_meV_per_atom": 226, "magnetic_order": "none"}, "notes_on_the_results": {"notes": ["Every transition is moved up by 0.95 eV, which makes the least direct gap 6.97 eV, as in HSE06. The band gap in HSE06 is 6.95 eV, and without phonons nothing is absorbed between the two.", "The transition across r²SCAN+rVV10's least direct gap, at a point near k = (0.36, 0.01, −0.14), is weak: its Kane energy 2|p|²/m is 0.78 eV, as a mean over polarisations. The first transition at that point whose mean Kane energy is 1 eV or more lies 0.39 eV higher.", "Some polarisation reaches 1 per μm at 6.97 eV, and at 7.20 eV all of them do, a spread of 0.23 eV. The first polarisation lies along b and the last nearly perpendicular to the bc plane, 90° apart.", "Up to 14 eV, the mean ε₂, smoothed by 0.1 eV, has peaks of 1.5 at 7.5 eV, 1.9 at 8.3 eV, 2.9 at 10.6 eV and 3.1 at 11.6 eV.", "The remaining notes are on the crystal's structure and ground state.", "Its volume ends 7% smaller and its cell's b ends 9% shorter than in the measured structure from which it began. The calculation leaves out thermal and zero-point expansion."]}, "run_times": {"this_property": ["HSE06 single point with band energies (52 atoms, 12 k-points, bands at 9 k-points): 26 s on 16 vCPUs (AMD EPYC).", "r²SCAN+rVV10 single point with independent-particle optics (52 atoms, 36 k-points, 200 bands, k·p interpolation between the k-points): 28 s on 16 vCPUs (AMD EPYC).", "r²SCAN+rVV10 single point with independent-particle optics (52 atoms, 36 k-points, 1 k-point for the optics, 87 empty bands): 20 s on 16 vCPUs (AMD EPYC).", "Together these used 20 vCPU-minutes."]}}